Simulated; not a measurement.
{"title": "SF₆ breaking its S–F bond, on bare monoclinic WO₃(001)", "sort": "an etchant's dissociation", "process": "chemical etching, by neutral molecules or atoms in a vacuum, with no ions, light or solvent", "equation": "the surface + SF₆(g) → F (on 1 W) + SF₅ (on 1 O)", "notation": "A star marks an atom that is bound to the rest of the solid, a dot a dangling bond, and (g) one molecule or atom in the gas.", "surface": "bare monoclinic WO₃(001).", "molecules": ["SF₆, sulfur hexafluoride"], "series": [{"series": "A molecule breaks one of its bonds on a bare surface (the surface: bare monoclinic WO₃(001))", "what_changes": "the etchant", "here": "SF₆"}, {"series": "A molecule breaks one of its bonds on a bare surface (the etchant: SF₆)", "what_changes": "the surface and its site", "here": "bare monoclinic WO₃(001)"}], "method": {"slab": "The slab was cut from the bulk crystal, with 4 layers of octahedra, of which the lowest 2 are held. Half of the outer W keep their upright O. Its back is bare and relaxed. For this record DFT relaxed all but the 64 held atoms of the slab's 128 (W₃₂O₉₆), in a periodic cell of 10.42 by 10.42 Å at 90° (1.08 nm²) that is 32.5 Å high.", "dft": "Plane-wave PAW DFT, with a cutoff of 570 eV (around which the plane waves fade out), a 2×2 mesh of k-points shifted from Γ by 0.5 and 0.5 of a step, Gaussian smearing of 0.01 eV and a dipole correction. Each gas is one molecule in a box, at the same cutoff. Structures were converged on r²SCAN+rVV10's own forces, to 0.03 eV/Å unless a doubt says otherwise, by our optimiser, in which a learned potential only chooses the next point. Each energy is then a single point with a search for lower electronic states, magnetic ones included. The values in HSE06-D3(BJ), rev-vdW-DF2 and RPBE are such single points on r²SCAN+rVV10's structures, and not those methods' own minima or saddles. RPBE has no dispersion term, so can put a state that dispersion binds, as it does a large adsorbed molecule, far too high.", "search": "Paths were searched with the potential PET-MAD (PET-MAD-S 1.6, learned from r²SCAN without spin), with D3(BJ) added. From 9 choices of reacting atoms it relaxed 112 poses with the bonds half made, tried to climb from 20 of them to saddles, and drove the bonds from 10 other starts, and found 12 paths, repeats included. 3 of the lowest paths were then tried in DFT. The record gives one that runs downhill from the gas if there is one, and otherwise the lowest, preferring those without side reactions. Each saddle has a negative curvature in DFT, and was followed down on both sides. A lower path, or another reaction altogether, may exist. Any barrier between the gas and the path's start wasn't searched for in DFT. Beside those counts, a second search from 40 new starts, with another learned potential, offered DFT one further path. The lowest product was sought from poses of the whole gas, and then by 645 relaxations in another learned potential, with the fragments set down at random sites or as in like cases' products. DFT relaxed 4 of the forms that those searches gave. The times that are listed leave out those searches' runs on the potentials.", "zero_point_terms": "They are harmonic, from the vibrations of 15 atoms at and around the reacting bonds, with all the others held.", "warnings": "The optimiser's points go through the program's interface for dynamics, which can warn of a trajectory's energy whenever the search jumps to an unrelated structure. A real change of electronic state at a given structure shows against its single point, and is then listed as a doubt."}, "known_errors": ["This sort of step hasn't been checked against measurements. Where 17 saddles from the same search were set against experiments, mostly for small molecules on silicon and metals, r²SCAN+rVV10's energy from the gas was off by 0.38 eV on average (70% of their mean size), and too low in 16.", "In a random 44 steps with a whole barrier, a harder search from another seed moved that by a mean 0.04 eV (3%), and lowered no highest saddle by over 0.05 eV, but in two it found only a barrier 0.3 or 0.5 eV (5 or 48%) higher. Of eight with a partial or stray path, it lowered one by 1.05 eV (75% of those barriers' mean). Of 11 with no barrier, it gave a saddle in one. ", "Energies are electronic ones, extrapolated to no smearing, with no zero-point, thermal or entropy terms and no spin–orbit coupling. They hold for this slab and coverage, and the slab's size wasn't varied for this case.", "The usual search tries only some starts, at nearby pairs of sites, so for a dissociation it can miss a much easier route, such as an attack from another side or by a farther atom."], "doubts": ["The crystal's relaxed lattice is up to 2.5% from the measured one (Acta Cryst. B 25, 1420), and the slab's W planes lie 3 to 4% further apart than in that relaxed crystal.", "Some of these results are doubtful; see the notes after them."], "reacting_bonds": {"mechanism_searched": "One S–F bond parts. The halves were drawn towards open atoms of the surface, but are free to end anywhere, or to part further.", "site_and_mechanism": "with F drawn to W and S to O", "bonds_to_break": ["F130–S129"], "pairs_that_the_search_drew_together": ["W107–F130", "O125–S129"]}, "outcome": "One saddle was found on the path. The lowest product found with no other bond of the gas parted is another form of F (on 1 W) + SF₅ (on 1 O).", "values": [{"quantity": "barrier", "definition": "The energy of the saddle less that of the path's start.", "eV": {"r²SCAN+rVV10": 2.54, "HSE06-D3(BJ)": 3.04, "rev-vdW-DF2": 2.49, "RPBE": 2.83}, "agreement": "The slab's 3 methods with dispersion span 0.55 eV, or 22% of r²SCAN+rVV10's value.", "zero_point_term_to_add_eV": {"r²SCAN+rVV10": -0.02}}, {"quantity": "saddle's energy from the gas", "definition": "The energy of the saddle less that of the reactants apart. It's negative where the saddle lies below the gas's level.", "eV": {"r²SCAN+rVV10": 2.06, "HSE06-D3(BJ)": 2.64, "rev-vdW-DF2": 2.19, "RPBE": 3.17}, "agreement": "The slab's 3 methods with dispersion agree on the sign, and span 0.58 eV, or 28% of r²SCAN+rVV10's value. RPBE, without dispersion, has the same sign as r²SCAN+rVV10.", "zero_point_term_to_add_eV": {"r²SCAN+rVV10": 0.0}}, {"quantity": "reverse barrier", "definition": "The energy of the saddle less that of the path's end.", "eV": {"r²SCAN+rVV10": 2.45, "HSE06-D3(BJ)": 2.6, "rev-vdW-DF2": 2.34, "RPBE": 2.22}, "agreement": "The slab's 3 methods with dispersion span 0.26 eV, or 11% of r²SCAN+rVV10's value.", "zero_point_term_to_add_eV": {"r²SCAN+rVV10": -0.03}}, {"quantity": "largest rise", "definition": "Each method's own largest rise from one state to a later one, between the reactants and the products, among the states that it calculated. In r²SCAN+rVV10 it's from the path's start to the saddle.", "eV": {"r²SCAN+rVV10": 2.54, "HSE06-D3(BJ)": 3.04, "rev-vdW-DF2": 2.49, "RPBE": 3.17}, "agreement": "The slab's 3 methods with dispersion span 0.55 eV, or 22% of r²SCAN+rVV10's value.", "zero_point_term_to_add_eV": {"r²SCAN+rVV10": -0.02}}, {"quantity": "adsorption energy", "definition": "The energy of the path's start less that of the reactants apart. It's negative where the gas binds, before it reacts. Only places near the reacting sites were searched.", "eV": {"r²SCAN+rVV10": -0.48, "HSE06-D3(BJ)": -0.4, "rev-vdW-DF2": -0.3, "RPBE": 0.34}, "agreement": "The slab's 3 methods with dispersion agree on the sign, and span 0.18 eV, or 38% of r²SCAN+rVV10's value. RPBE, without dispersion, has the opposite sign to r²SCAN+rVV10.", "zero_point_term_to_add_eV": {"r²SCAN+rVV10": 0.02}}, {"quantity": "reaction energy", "definition": "The energy of the path's end less that of the reactants apart. It's negative where the step releases energy. The product is the minimum in which this path ends, and may not be the lowest.", "eV": {"r²SCAN+rVV10": -0.39, "HSE06-D3(BJ)": 0.04, "rev-vdW-DF2": -0.15, "RPBE": 0.94}, "agreement": "The slab's 3 methods with dispersion disagree on the sign, and span 0.43 eV, or 110% of r²SCAN+rVV10's value. RPBE, without dispersion, has the opposite sign to r²SCAN+rVV10.", "zero_point_term_to_add_eV": {"r²SCAN+rVV10": 0.03}}, {"quantity": "reaction energy to the lowest product found", "definition": "The energy of the same bond's splitting, to the lowest product of a separate search over sites and conformers, which a learned potential proposed and DFT relaxed. No path to that product was calculated. This case's series take this value. In it S129 is bonded to F134, F133, F135, O127, F131 and F132; F130 is bonded to W107. r²SCAN+rVV10 chose that product, and in RPBE the record's other one is lower.", "eV": {"r²SCAN+rVV10": -0.56, "HSE06-D3(BJ)": -0.04, "rev-vdW-DF2": -0.26, "RPBE": 1.08}, "agreement": "The slab's 3 methods with dispersion agree on the sign, and span 0.52 eV, or 93% of r²SCAN+rVV10's value. RPBE, without dispersion, has the opposite sign to r²SCAN+rVV10."}], "rate_constants": {"about": "log₁₀ of rates in s⁻¹ over one saddle at one site, by harmonic transition-state theory. Each takes its method's energies, and r²SCAN+rVV10's quantum vibrations of the atoms that the zero-point terms cover, with those under 50 cm⁻¹ raised to that. The spread is that of the methods with dispersion. It isn't the whole error, since tunnelling, other paths, anharmonic motion and the other atoms' entropy are left out. None is given where a barrier is too low for the theory, or from a molecule that the method binds by under 3kT. They haven't been checked against measurements, and aren't rates of growth or etching.", "tables": [{"of": "From the gas over the saddle. It's for a free site and an ideal gas at 1 Torr, and holds while adsorbed molecules mostly desorb again. None is given where they would mostly fill the site.", "rates": [{"celsius": 25, "log10_per_second": {"r²SCAN+rVV10": -33.7, "HSE06-D3(BJ)": -43.6, "rev-vdW-DF2": -35.9, "RPBE": -52.5}, "spread_in_decades": 9.9}, {"celsius": 250, "log10_per_second": {"r²SCAN+rVV10": -18.3, "HSE06-D3(BJ)": -24.0, "rev-vdW-DF2": -19.6, "RPBE": -29.0}, "spread_in_decades": 5.7}, {"celsius": 600, "log10_per_second": {"r²SCAN+rVV10": -9.9, "HSE06-D3(BJ)": -13.3, "rev-vdW-DF2": -10.7, "RPBE": -16.4}, "spread_in_decades": 3.4}]}, {"of": "From the path's start over the saddle. The molecule can desorb instead, so this doesn't rank gases by how readily they react.", "rates": [{"celsius": 25, "log10_per_second": {"r²SCAN+rVV10": -30.5, "HSE06-D3(BJ)": -38.9, "rev-vdW-DF2": -29.7, "RPBE": null}, "spread_in_decades": 9.2}, {"celsius": 250, "log10_per_second": {"r²SCAN+rVV10": -12.1, "HSE06-D3(BJ)": -16.9, "rev-vdW-DF2": -11.6, "RPBE": null}, "spread_in_decades": 5.3}, {"celsius": 600, "log10_per_second": {"r²SCAN+rVV10": -2.3, "HSE06-D3(BJ)": -5.2, "rev-vdW-DF2": -2.0, "RPBE": null}, "spread_in_decades": 3.2}]}, {"of": "Backwards from the path's end over the saddle.", "rates": [{"celsius": 25, "log10_per_second": {"r²SCAN+rVV10": -28.0, "HSE06-D3(BJ)": -30.6, "rev-vdW-DF2": -26.1, "RPBE": -24.2}, "spread_in_decades": 4.5}, {"celsius": 250, "log10_per_second": {"r²SCAN+rVV10": -10.2, "HSE06-D3(BJ)": -11.7, "rev-vdW-DF2": -9.1, "RPBE": -8.0}, "spread_in_decades": 2.6}, {"celsius": 600, "log10_per_second": {"r²SCAN+rVV10": -0.7, "HSE06-D3(BJ)": -1.6, "rev-vdW-DF2": -0.1, "RPBE": 0.6}, "spread_in_decades": 1.5}]}]}, "notes": ["HSE06-D3(BJ)'s values are less sure, since the program warned of the surface before the step, the path's start, the saddle and the path's end (dispersion reference change).", "D3's coefficients for W switch near these structures, by a step of about 0.15 eV for each such atom, so HSE06-D3(BJ)'s values, and any that build on them, are less sure."], "states": {"about": "All of these are r²SCAN+rVV10's, unless a key names another method. An atom's number is its place in the cell, and a bonded neighbour is any atom within about 1.3 times the sum of the covalent radii, which at a saddle can be a mere contact. Energies count from the surface before the step, with any arriving gas far away. An imaginary wavenumber is from DFT's curvature along a direction that the optimiser's model gave, so its size is a lower limit. A slab's gap and edges are those of the whole thin slab at its k-points, surface states and underside included, so they aren't the material's own. Those points omit Γ, so they can overstate even the slab's gap, and serve only to compare states. Where a molecule has no bound empty level, its LUMO is a state of its box. The dipole is the whole cell's, and is positive where its positive end is on top.", "in_order": [{"state": "the surface before the step", "is": "a minimum", "bonded_neighbours_Å": {"W107": "O95 1.73, O101 1.85, O121 1.87, O105 1.90, O123 1.92", "O125": "W118 1.69"}, "bader_charges_e": {"W107": 3.13, "O125": -0.79}, "gap_eV": {"r²SCAN+rVV10": 2.05, "HSE06-D3(BJ)": 2.95}, "band_edges_from_the_vacuum_eV": {"r²SCAN+rVV10": {"highest_filled": -8.37, "lowest_empty": -6.32}, "HSE06-D3(BJ)": {"highest_filled": -9.12, "lowest_empty": -6.17}}, "dipole_e_Å": -0.01}, {"state": "the arriving gas", "is": "a molecule of SF₆", "lengths_Å": {"F130–S129": 1.57}, "bonded_neighbours_Å": {"S129": "F131 1.57, F135 1.57, F133 1.57, F134 1.57, F130 1.57, F132 1.57", "F130": "S129 1.57"}, "bader_charges_e": {"S129": 4.15, "F130": -0.69}, "homo_lumo_gap_eV": {"r²SCAN+rVV10": 8.23, "HSE06-D3(BJ)": 10.01}}, {"state": "the path's start", "is": "a minimum", "energy_eV": -0.48, "lengths_Å": {"F130–S129": 1.62, "W107–F130": 2.63, "O125–S129": 3.75}, "bonded_neighbours_Å": {"W107": "O95 1.73, O101 1.85, O121 1.87, O105 1.90, O123 1.92", "O125": "W118 1.69", "S129": "F135 1.56, F134 1.56, F133 1.57, F132 1.57, F131 1.57, F130 1.62", "F130": "S129 1.62"}, "bader_charges_e": {"W107": 3.14, "O125": -0.8, "S129": 4.14, "F130": -0.7, "sum over the atoms from the gas": -0.01}, "gap_eV": {"r²SCAN+rVV10": 2.05, "HSE06-D3(BJ)": 2.95}, "dipole_e_Å": 0.19}, {"state": "the saddle", "is": "a saddle", "energy_eV": 2.06, "lengths_Å": {"F130–S129": 2.87, "W107–F130": 1.98, "O125–S129": 2.72}, "imaginary_wavenumber_per_cm": 94, "bonded_neighbours_Å": {"W107": "O95 1.77, O101 1.87, O121 1.89, O105 1.93, O123 1.97, F130 1.98", "O125": "W118 1.72", "S129": "F132 1.51, F133 1.51, F135 1.53, F131 1.53, F134 1.55", "F130": "W107 1.98"}, "bader_charges_e": {"W107": 3.24, "O125": -0.91, "S129": 4.15, "F130": -0.72, "sum over the atoms from the gas": 0.13}, "gap_eV": {"r²SCAN+rVV10": 1.01, "HSE06-D3(BJ)": 2.14}, "dipole_e_Å": 1.31}, {"state": "the path's end", "is": "a minimum", "energy_eV": -0.39, "lengths_Å": {"F130–S129": 3.57, "W107–F130": 1.91, "O125–S129": 1.61}, "bonded_neighbours_Å": {"W107": "O95 1.79, O123 1.83, O121 1.85, O105 1.98, O101 2.04, F130 1.91", "O125": "S129 1.61, W118 1.89", "S129": "F133 1.57, F135 1.58, F134 1.58, F131 1.58, F132 1.59, O125 1.61", "F130": "W107 1.91"}, "bader_charges_e": {"W107": 3.24, "O125": -1.18, "S129": 4.09, "F130": -0.65, "sum over the atoms from the gas": -0.02}, "gap_eV": {"r²SCAN+rVV10": 1.98, "HSE06-D3(BJ)": 2.87}, "dipole_e_Å": -0.25}]}, "structures": {"about": "Positions in Å of the reacting groups and the atoms that hold them, with the vacuum along +z. The minima and saddles are r²SCAN+rVV10's. The slab is periodic in its plane, so two bonded atoms may be printed a cell apart.", "the path's start": "O95 9.03 6.15 17.75; O101 10.84 7.31 19.57; O105 10.58 4.71 19.63; W107 9.38 6.17 19.44; W118 12.09 8.69 20.17; O121 8.27 7.55 20.05; O123 8.05 4.97 20.11; O125 12.03 8.37 21.83; S129 9.27 6.39 23.43; F130 9.97 6.08 22.00; F131 7.86 6.20 22.76; F132 9.23 7.91 23.04; F133 9.32 4.86 23.76; F134 10.69 6.58 24.04; F135 8.60 6.70 24.81", "the saddle": "O95 9.07 6.11 17.75; O101 10.90 7.35 19.28; O105 10.61 4.64 19.46; W107 9.46 6.19 19.48; W118 12.08 8.67 20.04; O121 8.28 7.59 19.94; O123 8.05 4.95 20.07; O125 11.85 8.24 21.70; S129 9.81 8.16 23.50; F130 9.99 6.22 21.38; F131 8.70 7.16 23.17; F132 9.38 9.03 22.35; F133 10.74 7.02 23.86; F134 10.93 9.17 23.84; F135 9.06 8.59 24.76", "the path's end": "O95 9.09 6.12 17.75; O101 10.94 7.28 19.31; O105 10.58 4.62 19.46; W107 9.27 6.11 19.53; W118 12.05 8.59 19.79; O121 8.27 7.63 19.89; O123 7.95 4.95 20.01; O125 11.94 8.35 21.66; S129 11.42 8.95 23.06; F130 9.91 6.21 21.33; F131 9.92 8.89 22.56; F132 11.53 10.44 22.51; F133 11.30 7.50 23.63; F134 12.91 9.04 23.58; F135 10.92 9.53 24.44"}, "notes_on_the_results": {"doubts": ["The program warned of the lowest product in HSE06-D3(BJ) (dispersion reference change).", "Another proposed path, which might be lower, came to nothing in DFT. The path has a hump, at which no saddle was found."]}, "run_times": ["search for the step's paths with the learned potential PET-MAD and D3(BJ) (135 atoms): 6,065 s on 16 vCPUs (AMD EPYC).", "starts for a second search with the learned potential PET-MAD and D3(BJ) (135 atoms): 550 s on 8 vCPUs (Intel Xeon).", "searches for saddles and their ends with a learned potential, and not DFT (135 atoms): 73 s on one shared H100.", "single points on a second search's paths with the learned potential PET-MAD and D3(BJ) (135 atoms): 132 s on 4 vCPUs (AMD EPYC).", "r²SCAN+rVV10 relaxation, with the learned potential PET-MAD choosing the steps, 10 runs (128 to 135 atoms): 159 to 716 s each on 16 vCPUs (AMD EPYC, AMD EPYC 9755, Intel Xeon, Intel Xeon 6975P-C).", "r²SCAN+rVV10 single point, with a search for lower electronic states, 13 runs (128 to 135 atoms): 290 to 1,043 s each on 16 vCPUs (AMD EPYC, AMD EPYC 9755, Intel Xeon, Intel Xeon 6975P-C, Intel Xeon Platinum 8488C).", "r²SCAN+rVV10 relaxation of a molecule in the DFT code, with the learned potential PET-MAD choosing the steps (7 atoms): 19 s on 8 vCPUs (AMD EPYC).", "r²SCAN+rVV10 single point of a molecule in the DFT code, with a search for lower electronic states (7 atoms): 17 s on 8 vCPUs (AMD EPYC).", "r²SCAN+rVV10 search for saddles and their ends in the DFT code, with the learned potential PET-MAD choosing the steps (135 atoms): 15,706 s on 16 vCPUs (AMD EPYC).", "rev-vdW-DF2 single point, with a search for lower electronic states, 2 runs (128 to 135 atoms): 258 to 267 s each on 16 vCPUs (AMD EPYC 9755, Intel Xeon Platinum 8488C).", "RPBE single point, with a search for lower electronic states, 2 runs (128 to 135 atoms): 170 to 242 s each on 16 vCPUs (AMD EPYC 9755, Intel Xeon 6975P-C).", "HSE06-D3(BJ) single point, with a search for lower electronic states, 2 runs (128 to 135 atoms): 37 to 38 s each on one H100.", "ωB97M-V single point, with a search for lower electronic states (135 atoms): 110 s on one H100.", "rev-vdW-DF2 single point of a molecule in the DFT code, with a search for lower electronic states (7 atoms): 13 s on 8 vCPUs (AMD EPYC).", "RPBE single point of a molecule in the DFT code, with a search for lower electronic states (7 atoms): 8 s on 8 vCPUs (AMD EPYC).", "HSE06-D3(BJ) single point of a molecule in the DFT code, with a search for lower electronic states (7 atoms): 31 s on 8 vCPUs (AMD EPYC).", "rev-vdW-DF2 single points on 3 structures in the DFT code, with a search for lower electronic states (135 atoms): 886 s on 16 vCPUs (Intel Xeon).", "RPBE single points on 3 structures in the DFT code, with a search for lower electronic states (135 atoms): 688 s on 16 vCPUs (Intel Xeon).", "HSE06-D3(BJ) single points on 3 structures in the DFT code, with a search for lower electronic states (135 atoms): 143 s on one H100.", "r²SCAN+rVV10 force constants by finite differences in the DFT code, 4 runs (128 to 135 atoms): 1,928 to 3,715 s each on 16 vCPUs (AMD EPYC, Intel Xeon).", "r²SCAN+rVV10 force constants by finite differences in the DFT code (7 atoms): 94 s on 8 vCPUs (AMD EPYC)."]}